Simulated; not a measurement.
{"formula": "LaPt2Sn2", "space_group": "P2_1/m", "property": "surface energy and work function", "of": {"face": "(0 1 0)", "termination": "LaPt2Sn2, with LaPt2Sn2 at 2.32 Å beneath it as cut"}, "method": {"name": "r²SCAN on a slab", "program": "dft"}, "notes": ["The cut breaks 12.2 La–Pt (3.48 to 3.57 Å), 12.2 La–Sn (3.48 to 3.61 Å), 8.2 Pt–Sn (2.68 to 2.69 Å), 4.1 Sn–Sn (3.30 Å) and 2.0 Pt–Pt (2.92 Å) bonds per nm², for the two new faces together.", "The slab is bare and stoichiometric. A learned potential (PET-OMat) chose its cut and starting positions, from which r²SCAN relaxed it.", "The values leave out spin–orbit coupling."], "caution": "Some of these results are doubtful; see the notes after them.", "values": {"surface_energy_J_per_m2": null, "work_function_eV": null}, "structure": {"cell": {"a": 4.699, "b": 4.646, "c": 10.449, "beta": 92.12}, "sites": [["La", "2e", 0.2315, 0.25, 0.2444], ["Pt", "2e", 0.2601, 0.25, 0.6268], ["Pt", "2e", 0.812, 0.25, 0.0039], ["Sn", "2e", 0.3002, 0.25, 0.8785], ["Sn", "2e", 0.7502, 0.25, 0.5004]], "relaxed_in": "r²SCAN", "starting_structure": "a calculated one from the Alexandria database", "slab": {"atoms": 30, "thickness_A": 13.9, "surface_cell": {"a": 4.7, "b": 10.45, "gamma": 92.1}}}, "ground_state": {"method": "r²SCAN", "program": "dft", "energy_above_hull_meV_per_atom": 0, "magnetic_order": "none"}, "notes_on_the_results": {"notes": ["More than 3.5 Å below the face, neighbouring atoms move 0.7 Å against each other as the slab relaxes, so it may no longer be a piece of this crystal. So its figures are unreliable, and none is given as a value."], "on_the_method": {"known_error": "None applies, since it gives no value."}}, "run_times": {"this_property": ["The learned potential PET-OMat, first guess at the structure, which DFT may not use (10 atoms): 7 s on 4 vCPUs (Intel Xeon).", "The learned potential PET-OMat, screening and relaxations of candidate slabs, 3 runs (at most 112 atoms): from 32 s (1 face) to 5.3 min (15 faces) on 16 vCPUs (AMD EPYC), summing to 6.6 min.", "r²SCAN relaxation in a fixed cell, 4 runs (cell with vacuum): from 31 s (20 atoms, 64 k-points, 4 steps) to 1.9 min (30 atoms, 32 k-points, 8 steps) on 16 vCPUs, summing to 5.0 min.", "r²SCAN single point, 8 runs: from 21 s (10 atoms, 1,008 k-points) to 78 s (40 atoms, 72 k-points, cell with vacuum) on 16 vCPUs (AMD EPYC), summing to 5.5 min.", "Together these used 4.6 vCPU-hours.", "These runs were for 4 cuts of its faces together."]}}